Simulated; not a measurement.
{"formula": "CaCuP2O7", "space_group": "P2_1/c", "property": "relaxed structure and ground state", "method": {"name": "PBEsol", "program": "dft", "in_general": "The crystal is relaxed with density functional theory in a plane-wave PAW code, using PBEsol, a GGA functional, with spin. DFT starts from a learned potential's guess (PET-MAD or PET-OMat) where that lies near the starting structure, and from the starting structure too where the guess goes far. A few collinear magnetic orders are tried wherever a moment survives, and the relaxation keeps the starting symmetry unless such an order lowers it. All this is at 0 K, for perfectly ordered crystals, without zero-point energy, spin–orbit coupling, a Hubbard U or long-range dispersion forces."}, "structure": {"cell": {"a": 5.232, "b": 8.021, "c": 13.218, "beta": 111.48}, "sites": [["Ca", "4e", 0.0137, 0.1802, 0.2248], ["Cu", "4e", 0.3173, 0.6399, 0.6114], ["P", "4e", 0.3261, 0.2003, 0.0144], ["P", "4e", 0.4108, 0.0274, 0.6646], ["O", "4e", 0.1142, 0.1841, 0.9009], ["O", "4e", 0.1762, 0.042, 0.7058], ["O", "4e", 0.2518, 0.1022, 0.1007], ["O", "4e", 0.3102, 0.1049, 0.5447], ["O", "4e", 0.3296, 0.6243, 0.7657], ["O", "4e", 0.3724, 0.6643, 0.4719], ["O", "4e", 0.5027, 0.6507, 0.1554]], "relaxed_in": "PBEsol", "starting_structure": "a measured one from the Crystallography Open Database", "before_relaxation": {"space_group": "P2_1/c", "cell": {"a": 5.21, "b": 8.057, "c": 13.285, "beta": 111.73}, "sites": [["Ca", "4e", 0.0114, 0.1772, 0.2236], ["Cu", "4e", 0.3122, 0.6406, 0.6102], ["P", "4e", 0.3276, 0.202, 0.016], ["P", "4e", 0.4125, 0.028, 0.6648], ["O", "4e", 0.1157, 0.1867, 0.9033], ["O", "4e", 0.1818, 0.045, 0.7071], ["O", "4e", 0.2519, 0.1021, 0.0995], ["O", "4e", 0.3106, 0.1067, 0.5465], ["O", "4e", 0.3269, 0.6207, 0.7653], ["O", "4e", 0.3735, 0.6662, 0.4715], ["O", "4e", 0.4934, 0.6492, 0.1542]]}}, "values": {"volume_Å3_per_atom": 11.73, "density_g_per_cm3": 3.57, "formation_energy_eV_per_atom": -2.253, "band_gap_eV": 0.86, "least_direct_gap_eV": 0.86, "magnetic_order": "antiferromagnetic", "net_spin_moment_μB_per_formula_unit": 0.0, "largest_atomic_spin_moment_μB": 0.63}, "measured": ["Measured at an unlisted temperature: a = 5.210 Å, b = 8.057 Å, c = 13.285 Å and β = 111.73° (Riou and Goreaud, Acta Crystallographica C, 1990; COD 1001428). The relaxed volume is 0.4% smaller. In the measured cell, the relaxed fractional coordinates put every atom within 0.05 Å of its measured place."], "notes_on_the_results": {"notes": ["Relaxed CaCuP₂O₇: space group P2_1/c, 44 atoms in the primitive cell, 11.73 Å³ per atom, 3.57 g/cm³", "Neighbours: Ca has 8 O at 2.38 to 2.89 Å [1 more O at 3.31 Å]. Cu has 5 O at 1.92 to 2.23 Å [distorted CuO₅ square pyramid]. P1 and P2 have 4 O at 1.51 to 1.62 Å. O1 has 1 P at 1.51 Å, 1 Cu at 2.23 Å and 1 Ca at 2.45 Å. O2 has 1 P at 1.52 Å and 2 Ca at 2.38 and 2.43 Å. O3, O6 and O7 have 1 P at 1.53 to 1.55 Å, 1 Cu at 1.92 to 1.98 Å (P–O–Cu 114 to 135°) and 1 Ca at 2.46 to 2.65 Å. O4 has 2 P at 1.60 and 1.62 Å (126° apart). O5 has 1 P at 1.54 Å, 1 Cu at 2.02 Å (P–O–Cu 109°) and 2 Ca at 2.42 and 2.89 Å. The shortest Ca–Cu distance is 3.54 Å.", "Formation energy: −2.253 eV per atom, from fcc Ca (space group Fm-3m), fcc Cu (space group Fm-3m), black P (space group Cmce; measured enthalpies usually start from red P or else from white P, which lies higher) and O₂ molecules.", "Magnetism: antiferromagnetic, with no net moment. Spins are parallel out to 5.23 Å, and opposed in all of the Cu–Cu pairs at 5.29 Å and in none at 6.78 Å. The spins form (001) layers 2.7 to 3.4 Å apart, two up and two down. The moments within atomic spheres, whose radii are about 0.4 of each atom's shortest bond and so grow with it, are Cu ±0.63, O3 ±0.06, O5 ±0.05, O6 ±0.06, O7 ±0.06 μB.", "This is the lowest state found from 14 collinear starts. On the structure relaxed from parallel spins, rougher runs with fewer k-points give the states these energies in meV per Cu, by the share of Cu–Cu pairs that are opposed: this order (none at 4.19 Å, none at 4.64 Å and all at 5.29 Å), −2.2; all at 4.19 Å, none at 4.64 Å and all at 5.29 Å, −1.9; none at 4.19 Å, none at 4.64 Å and half at 5.29 Å, −1.0; all at 4.19 Å, all at 4.64 Å and all at 5.29 Å, −0.9; parallel, 0. With the full k-points, and relaxed only where that promised a gain, this state lies 2.2 meV per Cu below parallel spins. Relaxing this order promised next to no gain, so its structure is the one to which the parallel start relaxed. The list leaves out further states, from −0.8 up.", "Band gap (PBEsol): 0.86 eV, direct, at the zone-boundary point k = (0.5, 0.5, −0.5). Here k is in the reciprocal axes of the conventional cell."]}, "run_times": {"this_calculation": ["The learned potential PET-MAD, first guess at the structure, which DFT may not use (44 atoms): 16 s on 4 vCPUs (Intel Xeon).", "PBEsol single point, 21 runs (spin-polarised): from 8 s (44 atoms, 30 k-points, light settings) to 1.9 min (44 atoms, 72 k-points) on 16 vCPUs, summing to 11 min.", "PBEsol single point (44 atoms, 30 k-points, light settings): 43 s on 4 vCPUs (Intel Xeon).", "PBEsol relaxation (44 atoms, 36 k-points, spin-polarised, 7 steps): 55 s on 16 vCPUs (AMD EPYC).", "PBEsol single point with band energies, 2 runs (44 atoms, 72 k-points, spin-polarised): 43 s (bands at 44 k-points) and 2.4 min (bands at 154 k-points) on 16 vCPUs (AMD EPYC).", "Together these used 4.0 vCPU-hours."]}}